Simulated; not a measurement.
{"fragment": "Ir(Me-amd)(CO)2", "formula": "IrC6H9N2O2", "covered_by": "Si*, 12 in the cell, or 7.4 a nm²", "abbreviations": {"Me-amd": "N,N'-dimethylacetamidinate, C4H9N2"}, "face": "Ir(111)", "about": "Part of a network of reactions for the thermal atomic layer deposition of Ir on itself. The slab was cut from the crystal at rev-vdW-DF2's lattice (a = 3.859 Å), and is 11.1 Å thick, with its lowest 67% of atoms held. In rev-vdW-DF2's tests of this slab with Cl, CO and an adatom, a finer k-mesh than the energies' moved an energy of adsorption by up to 0.02 eV (1.0%), a wider cell (where the site was the same) by 0.05 eV (2.3%), and more held layers by 0.06 eV (2.9%), where the percentages are of those energies' mean size.", "method": "Plane-wave PAW DFT in our DFT code. rev-vdW-DF2 made the structures and vibrations, from starts that learned potentials proposed, and r²SCAN+rVV10, optB88-vdW and RPBE are single points on those structures. optB88-vdW is close kin to rev-vdW-DF2, so their agreement shows little. RPBE has no dispersion, so it binds large fragments too weakly, to the slab and to each other. A star marks what is adsorbed. Energies are electronic, with no zero-point energy unless they say so. PET-MAD ran with D3 dispersion. The slab is Ir150, with its lowest 100 atoms held, in a cell of 1.61 nm² by 30 Å, with a dipole correction. Its k-mesh is 2×2 shifted for structures and 3×3 shifted for energies, which are extrapolated from a Gaussian smearing of 0.2 eV. Each energy had a search for lower electronic states. rev-vdW-DF2's also tested for a magnet, and the other methods have spin only where it found one. In a bond or a structure the slab's atoms are marked (s) and the layer's (l), and z is from the slab's highest atom under the layer alone. Atoms count as bonded within 1.22 times the sum of their covalent radii plus 0.1 Å, and hollows of different stacking aren't told apart. Wavenumbers are with the slab held still, so by the reduced mass the stretch of a bond to one of its atoms is too low, by up to about half where that atom is much the lighter. The layer is held still too, so the stretch of a heavy atom's bond to one of its light atoms can be several times too low. The layer serves as the surface. Its atoms stay near their places in the lowest arrangement found in which all touch the slab, and none of the slab's moves by over about 1.8 Å. Each energy is taken against that layer alone. Whatever the equation names is added to the whole layer. Whether such a layer would form, or last at a process's temperature, isn't tested here.", "the_layer_alone_in_rev-vdW-DF2": {"copies_by_their_bonds": {"Si to 3 Ir": 12}, "contacts_of_bonding_length_between_copies": {"Si–Si": 10}}, "known_errors": ["Against 9 binding energies of H, O and small molecules on Ru, Rh and Ir, derived from measurements, the mean absolute error was 0.33 eV (29% of the mean size) in rev-vdW-DF2, 0.49 (43%) in r²SCAN+rVV10, 0.33 (29%) in optB88-vdW and 0.29 (25%) in RPBE. In rev-vdW-DF2, all of them were too strong. RPBE's error is mostly that of NH₃ and two alkanes, which it binds too weakly or not at all. In rev-vdW-DF2, 7 differences between them of over 0.2 eV (0.61 on average) were 25% off, and 100% had the right sign. So rev-vdW-DF2 missed our pass mark (0.2 eV and 25%, with differences under 50% off and 85% right in sign). Trends between faces are barely tested. No measured case had a halogen, a precursor or a large ligand, or was on Mo or a compound.", "In all 26 whole reactions that were checked against tabulated enthalpies (of metal halides, carbonyls and RuO₄), all four methods put the way from the gaseous precursor to the film too far uphill, by a mean 1.6 to 1.9 eV a molecule (47% to 57% of the mean size). Their spread doesn't show this error, and how it's shared among the steps is unknown.", "That check is of clean faces. Among spectators only two values were checked, water's binding among O on Ru and CO's barrier to burning among O on Rh (with 0.44 of a layer, against the measured 0.5), and the mean absolute error was 0.18 eV (20% of the mean size) in rev-vdW-DF2, 0.33 (37%) in r²SCAN+rVV10, 0.18 (21%) in optB88-vdW and 0.27 (30%) in RPBE. These are too few for a pass.", "A lower arrangement may exist. A fragment that is no step's reactant has seldom had such a start.", "Of 161 random states and tops on covered faces, a search twice as long from another seed found one lower by over 0.1 eV for 29 (18%), by 1.12 eV at most, and only a higher one for 25. It found one for 1 of the 2 that had none.", "In 14 random cases with no spin in the narrower cells, VASP's r²SCAN+rVV10 gave the saddles' heights over their two ends within 0.008 eV of this program's on average (1.0% of their mean size), and 0.04 eV at worst."], "search": "The learned potential PET-MAD relaxed 112 starts, and then 96 changes to the lowest. The starts brought the free molecule down onto the layer, and as that could bond its centre to the surface, 72 more were docked. Another learned potential relaxed the lowest again, with more starts. DFT relaxed 6 of the proposed structures. The given state is from one that was taken from the path of a step.", "reaction": "Ir(Me-amd)(CO)2(g) → Ir(Me-amd)(CO)2*", "its_energy_eV": {"covered": {"rev-vdW-DF2": -3.14, "r²SCAN+rVV10": -3.85, "optB88-vdW": -3.0, "RPBE": -1.06, "range": "2.79 eV, 101% of their mean size (0.85 eV without RPBE)", "signs": "agree"}, "clean": {"rev-vdW-DF2": -3.39, "r²SCAN+rVV10": -3.96, "optB88-vdW": -3.36, "RPBE": -1.46}}, "rise_from_the_clean_face_eV": {"rev-vdW-DF2": 0.25, "r²SCAN+rVV10": 0.11, "optB88-vdW": 0.35, "RPBE": 0.39, "range": "0.28 eV, 102% of their mean size (0.24 eV without RPBE)", "signs": "agree"}, "in_rev-vdW-DF2": {"bonded": "Ir to 3 Ir and 4 Si; N to 1 Si; C to 1 Si (×2)", "bonded_on_the_clean_face": "Ir to 3 Ir; C to 1 Ir (×2)", "bonds_to_the_slab_Å": {"Ir1–Si(l)": [2.58, 2.84, 2.94, 2.98], "Ir1–Ir(s)": [2.79, 2.84, 2.86], "N6–Si(l)": [1.78], "C17–Si(l)": [2.01], "C19–Si(l)": [1.94]}, "own_bonds_Å": {"C2–N6": 1.47, "N6–C7": 1.37, "C7–C8": 1.5, "Ir1–N12": 2.11, "C7–N12": 1.32, "N12–C13": 1.47, "Ir1–C17": 2.05, "C17–O18": 1.19, "Ir1–C19": 2.07, "C19–O20": 1.19}, "bader_charge_e": -1.65, "bader_charges_e": {"Ir1": 0.22, "C2": 0.31, "N6": -1.44, "C7": 1.02, "C8": 0.02, "N12": -1.06, "C13": 0.33, "C17": 0.42, "O18": -1.07, "C19": 0.36, "O20": -1.06}, "work_function_eV": {"the_layer_alone": 5.2, "with_it": 4.54}, "wavenumbers_cm-1": "52i 55 64 76 84 99 106 109 149 153 189 220 225 243 260 276 285 324 362 377 393 435 440 481 500 529 558 575 650 836 975 1005 1028 1080 1092 1118 1142 1169 1334 1358 1386 1409 1412 1428 1437 1442 1455 1469 1541 1720 1761 2926 2945 2950 2995 3010 3011 3043 3048 3082", "structure_Å": "Ir1 0.00 0.00 2.33; C2 4.30 0.30 3.89; H3 4.29 1.05 4.70; H4 4.81 0.75 3.02; H5 4.89 -0.58 4.20; N6 2.94 -0.05 3.49; C7 2.10 -0.69 4.36; C8 2.66 -1.14 5.68; H9 3.14 -2.12 5.57; H10 1.88 -1.21 6.45; H11 3.42 -0.44 6.04; N12 0.85 -0.93 4.03; C13 0.01 -1.70 4.96; H14 -0.32 -1.07 5.80; H15 -0.87 -2.06 4.43; H16 0.55 -2.57 5.34; C17 -1.74 0.28 3.37; O18 -2.03 0.50 4.50; C19 0.60 1.73 3.29; O20 0.54 2.03 4.44; Ir(s) -1.39 -0.73 0.02; Ir(s) 1.28 -0.78 -0.09; Ir(s) -0.11 1.60 -0.04; Si(l) 1.22 2.59 1.67; Si(l) -1.34 -2.44 1.77; Si(l) -2.91 0.13 1.74; Si(l) 2.52 0.03 1.76"}, "notes": ["Ir(Me-amd)(CO)2* is bound differently on the clean face (Ir to 3 Ir; C to 1 Ir (×2)), so the two faces' values are of unlike states."], "run_times": ["a search for a fragment's layers with the learned potential PET-MAD (179 atoms): 1,794 s on 16 vCPUs (AMD EPYC).", "anneals by molecular dynamics, and relaxations with a learned potential, and not DFT (162 atoms): 103 s on one shared H100.", "relaxations with a learned potential, and not DFT, 2 runs (162 to 182 atoms): 1 to 29 s each on one shared H100.", "rev-vdW-DF2 relaxation of a slab in our DFT code, 10 runs (162 to 182 atoms): 174 to 1,931 s each on 16 vCPUs (AMD EPYC, AMD EPYC 9755, Intel Xeon).", "a run of our DFT code that needed more memory, 3 runs (162 to 182 atoms): 248 to 587 s each on 16 vCPUs (AMD EPYC 9755, Intel Xeon).", "rev-vdW-DF2 single point on a slab in our DFT code, with a search for lower electronic states, 3 runs (162 to 182 atoms): 625 to 1,336 s each on 32 vCPUs (AMD EPYC, Intel Xeon, Intel Xeon 6975P-C).", "a search for a fragment's poses with the learned potential PET-MAD (182 atoms): 5,102 s on 16 vCPUs (AMD EPYC).", "r²SCAN+rVV10 single point on a slab in our DFT code, with a search for lower electronic states, 2 runs (162 to 182 atoms): 712 to 1,676 s each on 16 vCPUs (AMD EPYC, AMD EPYC 9755).", "optB88-vdW single point on a slab in our DFT code, with a search for lower electronic states, 2 runs (162 to 182 atoms): 249 to 600 s each on 16 vCPUs (AMD EPYC, Intel Xeon Platinum 8488C).", "RPBE single point on a slab in our DFT code, with a search for lower electronic states, 2 runs (162 to 182 atoms): 132 to 556 s each on 16 vCPUs (AMD EPYC, AMD EPYC 9755).", "rev-vdW-DF2 single point on a slab in our DFT code, with a search for lower electronic states (162 atoms): 105 s on 16 vCPUs (AMD EPYC).", "rev-vdW-DF2 force constants of an adsorbate by finite differences in our DFT code, 4 runs (182 atoms): 3,480 to 4,278 s each on 16 vCPUs (AMD EPYC 9755)."]}